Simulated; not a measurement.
{"formula": "Ba2LaAg5Se6", "space_group": "C2/m", "property": "effective masses", "method": {"name": "r²SCAN+rVV10 without spin–orbit coupling or phonons, as the bare bands' conductivity masses, averaged over each edge's carriers at 300 K", "program": "The DFT code and BoltzTraP2 26.3.1", "known_error": "In our tests against HSE06 with spin–orbit coupling, r²SCAN's mean masses were 8% off for the electrons of 12 semiconductors and 13% off for the holes of nine, which were mostly too light."}, "notes": ["A carrier's mass is the harmonic mean over directions.", "The distance to the next band is the least at one k-point, among the states within 0.1 eV of the edge.", "Coordinates of k are in the reciprocal axes of the conventional cell.", "The remaining notes are on the crystal's structure and ground state.", "r²SCAN+rVV10 puts Cu's and Ag's filled d levels too high, so such a compound's gap is typically 0.6 to 1.1 eV too narrow, and can close."], "structure": {"cell": {"a": 14.328, "b": 4.417, "c": 11.49, "beta": 92.95}, "sites": [["Ag", "2a", 0, 0, 0], ["Ag", "4i", 0.0253, 0, 0.2529], ["Ag", "4i", 0.3668, 0, 0.0318], ["Ba", "4i", 0.2484, 0, 0.7136], ["La", "2d", 0, 0.5, 0.5], ["Se", "4i", 0.1366, 0, 0.449], ["Se", "4i", 0.1627, 0, 0.096], ["Se", "4i", 0.4189, 0, 0.2546]], "relaxed_in": "r²SCAN+rVV10", "starting_structure": "a calculated one, made by putting other elements into a structure from the Materials Project or the Crystallography Open Database and relaxing it with the learned potential PET-OMat"}, "values": {"electron_mass_mₑ": 0.75, "electron_masses_by_direction_mₑ": {"along b": 0.41, "at 6° from a": 0.7, "at 6° from the normal to the ab plane": 9.2}, "electron_density_of_states_mass_mₑ": 1.1, "effective_density_of_conduction_states_at_300_K_per_cm3": 2.9e+19, "conduction_bottom_at": "zone-boundary point k = (1, 0, −0.5)", "distance_to_the_next_conduction_band_eV": 0.51, "hole_mass_mₑ": 0.87, "hole_masses_by_direction_mₑ": {"along b": 0.42, "at 4° from [10−1]": 1.5, "at 9° from [101]": 2.3}, "hole_density_of_states_mass_mₑ": 0.98, "effective_density_of_valence_states_at_300_K_per_cm3": 2.4e+19, "valence_top_at": "Γ", "distance_to_the_next_valence_band_eV": 0.18}, "ground_state": {"method": "r²SCAN+rVV10", "program": "dft", "energy_above_hull_meV_per_atom": 0, "magnetic_order": "none"}, "run_times": {"this_property": ["r²SCAN+rVV10 single point with band energies, 5 runs (14 atoms, 24 k-points): from 10 s (bands at 50 k-points) to 26 s (bands at 320 k-points) on 16 vCPUs (AMD EPYC), summing to 1.8 min.", "r²SCAN+rVV10 single point with band energies (14 atoms, 24 k-points, bands at 5 k-points): 12 s on 4 vCPUs (AMD EPYC).", "BoltzTraP2, band interpolation and Boltzmann transport (14 atoms, 5 bands, 460 irreducible k-points): 16 s on 4 vCPUs (AMD EPYC).", "Together these used 30 vCPU-minutes."]}}